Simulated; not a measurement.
{"formula": "K2GaNpO6", "space_group": "Fm-3m", "property": "refractive index and optical absorption", "method": {"name": "r²SCAN by independent particles, moved to HSE06's gap, without excitons, local fields, phonons or spin–orbit coupling", "program": "dft", "known_error": "In our tests on 54 crystals with direct gaps over 1.2 eV, it missed the refractive index measured below the gap by 3% on average, while Abbe numbers were about a quarter too high, and absorption near the edge was often only half the measured."}, "notes": ["The onsets share the error of HSE06's gap. In our three tests on gaps that end in an empty f level, HSE06 without spin–orbit coupling lay 0 to 1.1 eV above the measured optical gap.", "The remaining notes are on the crystal's structure and ground state.", "Where empty 5f levels set the gap, that in r²SCAN can be far narrower than a hybrid functional's, and we haven't tested it against measurement.", "With spin–orbit coupling a gap in r²SCAN is usually too narrow, so it needn't be nearer the real one than the gap without."], "caution": "Some of these results are doubtful; see the notes after them.", "structure": {"cell": {"a": 8.052}, "sites": [["K", "8c", 0.25, 0.25, 0.25], ["Ga", "4a", 0, 0, 0], ["Np", "4b", 0.5, 0.5, 0.5], ["O", "24e", 0.2491, 0, 0]], "relaxed_in": "r²SCAN", "starting_structure": "a calculated one from the Alexandria database"}, "values": {"refractive_index_at_long_wavelengths": 2.18, "electronic_permittivity": 4.77, "refractive_index_at_589_nm": 2.31, "abbe_number": null, "onset_of_direct_absorption_at_1_per_μm_eV": 3.52, "onset_above_band_gap_eV": 0.83, "onset_of_direct_absorption_at_10_per_μm_eV": 3.55, "direct_absorption_at_589_nm_per_μm": 0, "efficiency_of_an_ideal_solar_cell_0.5_μm_thick_by_direct_absorption_percent": 2.3}, "ground_state": {"method": "r²SCAN", "program": "dft", "energy_above_hull_meV_per_atom": 81, "magnetic_order": "none"}, "notes_on_the_results": {"notes": ["Every transition is moved up by 1.54 eV, which makes the least direct gap 2.69 eV, as in HSE06. That is also its band gap.", "The transition across r²SCAN's least direct gap, at Γ, is forbidden or nearly so: its Kane energy 2|p|²/m is under 0.01 eV. The first transition at that point whose mean Kane energy is 1 eV or more lies 1.03 eV higher.", "Direct absorption that is under 1 per μm, but can still matter in a thick piece, begins at the least direct gap of 2.69 eV.", "Up to 10 eV, the mean ε₂, smoothed by 0.1 eV, has 5 peaks, of which the lowest in energy and the most prominent are 8.2 at 3.7 eV, 4.5 at 4.1 eV, 7.9 at 6.0 eV and 2.4 at 8.2 eV.", "The index rises by 0.1177 from 656 to 486 nm, for an Abbe number of 11.1, which doesn't count, since the crystal absorbs at or near those wavelengths.", "Sunlight (AM1.5G) offers 4.1 mA/cm² above the band gap of 2.69 eV, of which a film 500 nm thick on a mirror, with no reflection at its front, absorbs 1.0. With only the radiative loss of a perfect absorber with that gap, a film's efficiency would be 2.3%. That is as uncertain as the absorption near the edge.", "The shift exceeds the gap that it corrects, so the strength of the absorption near the edge is uncertain. With an empty 5f shell, the real absorption can begin far under HSE06's gap. UO₃'s begins about 1 eV under it (Wei et al., Chem. Sci. 16, 6744, 2025), and uranyl salts absorb from 2.5 eV (Skrodzki et al., Sci. Rep. 8, 11629, 2018), though our HSE06 gives UO₂F₂ a gap of 5.0 eV. If p, d or f levels of Np form a band edge, spin–orbit coupling mixes them, which can brighten a weak or forbidden transition, though not one that parity forbids. r²SCAN misplaces the f levels of Np, so the transitions from or to them are unreliable.", "Spin–orbit coupling, which is left out, narrows the least direct gap by 0.36 eV, and may move the onsets by as much. A solar cell's efficiency could be far from this one."]}, "run_times": {"this_property": ["HSE06 single point with band energies (10 atoms, 5×5×5 k-mesh, bands at 4 k-points): 48 s on 16 vCPUs (Intel Xeon).", "r²SCAN single point with independent-particle optics, 2 runs (10 atoms, 5×5×5 k-mesh): 9 s (1 k-point for the optics, 26 empty bands) and 53 s (42 empty bands, k·p interpolation between the k-points) on 4 vCPUs (Intel Xeon).", "Together these used 17 vCPU-minutes."]}}